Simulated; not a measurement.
{"series": "A metal's adatom takes a ligand from the terrace and desorbs (the metal and its face: Ru on Ru(0001); the element that it takes: F; its other ligands, which are O atoms: 2; the atoms of that element on the cell's terrace: 1)", "what_changes": "the atoms of that element that it already has", "about": "These values are gathered from the members' own records, and the series may have further members that aren't given here. A pair of members is compared in the methods that have both. The methods disagree on it if two put it in opposite orders, each by more than any stated margin, and it's otherwise too close to tell if one is within that margin. Signs are counted likewise. A percentage is null where the mean size is within the margin. Agreement between methods doesn't show that they're right.", "quantities": [{"quantity": "the barrier to the ligand's uptake, from the lowest earlier minimum, in eV", "methods_and_checks": ["Plane-wave PAW DFT on slabs in the DFT code, with no zero-point terms. A learned potential proposed the structures, r²SCAN+rVV10 converged them, and any other method is a single point on those. This sort of step hasn't been checked against measurements. In a related check of 14 measured bonds of H, O, Cl and I atoms to metals, r²SCAN+rVV10 overbound by a mean 12% (28% in the four with a halogen), where RPBE erred by 5%. RPBE has no dispersion term, so can put a state that dispersion binds, as it does a large adsorbed molecule, far too high. The methods' agreement is therefore also counted without it. Each member's path starts from just one arrangement. So a difference of several tenths of an eV, or as much as a barrier itself, may only reflect the side from which the ligand comes, or a missed path."], "members": [{"member": "0", "note": "Its own record lists a doubt. The barrier counts from before a move of 5.4 Å to the path's start, whose own saddle wasn't located. ", "r²SCAN+rVV10": 0.57, "rev-vdW-DF2": 0.53, "RPBE": 0.45}, {"member": "1", "note": "Its own record lists a doubt. Its saddle is very loose, or another motion's. It counts from a form of the surface 0.28 eV below the prepared one. The barrier's saddle is that of a move before the uptake, with the new bond's atoms still 5.7 Å apart. The new bond forms over another saddle than the barrier's, which r²SCAN+rVV10 puts at +0.70 eV from the surface before the step.", "r²SCAN+rVV10": 0.79, "rev-vdW-DF2": 0.78, "RPBE": 0.73}], "agreement": {"margin": 0.03, "all methods but RPBE": {"on_each_member's_sign": {"agree": 2, "disagree": 0}, "on_each_pair's_order": {"agree": 1, "disagree": 0}}, "all methods": {"on_each_member's_sign": {"agree": 2, "disagree": 0}, "on_each_pair's_order": {"agree": 1, "disagree": 0}}, "rev-vdW-DF2 against r²SCAN+rVV10": {"on_each_member's_sign": {"agree": 2, "disagree": 0}, "on_each_pair's_order": {"agree": 1, "disagree": 0}, "mean_difference": -0.025, "mean_absolute_difference_as_percent_of_the_mean_size": 3.7, "mean_absolute_difference_in_changes_between_members_as_percent_of_their_mean_size": 13.6}, "RPBE against r²SCAN+rVV10": {"on_each_member's_sign": {"agree": 2, "disagree": 0}, "on_each_pair's_order": {"agree": 1, "disagree": 0}, "mean_difference": -0.09, "mean_absolute_difference_as_percent_of_the_mean_size": 13.2, "mean_absolute_difference_in_changes_between_members_as_percent_of_their_mean_size": 27.3}}}, {"quantity": "the reaction energy of the ligand's uptake, to the lowest adsorbed product found, in eV", "methods_and_checks": ["Plane-wave PAW DFT on slabs in the DFT code, with no zero-point terms. A learned potential proposed the structures, r²SCAN+rVV10 converged them, and any other method is a single point on those. This sort of step hasn't been checked against measurements. In a related check of 14 measured bonds of H, O, Cl and I atoms to metals, r²SCAN+rVV10 overbound by a mean 12% (28% in the four with a halogen), where RPBE erred by 5%. RPBE has no dispersion term, so can put a state that dispersion binds, as it does a large adsorbed molecule, far too high. The methods' agreement is therefore also counted without it."], "members": [{"member": "0", "note": "Its own record lists a doubt.", "r²SCAN+rVV10": -0.1, "rev-vdW-DF2": -0.2, "RPBE": -0.4}, {"member": "1", "note": "Its own record lists a doubt. It counts from a form of the surface 0.28 eV below the prepared one. r²SCAN+rVV10 chose that product, and in rev-vdW-DF2 and RPBE the path's end is lower.", "r²SCAN+rVV10": 0.5}]}, {"quantity": "the desorption energy of the lowest adsorbed product found, in eV", "methods_and_checks": ["Plane-wave PAW DFT on slabs in the DFT code, with no zero-point terms. A learned potential proposed the structures, r²SCAN+rVV10 converged them, and any other method is a single point on those. This sort of step hasn't been checked against measurements. In a related check of 14 measured bonds of H, O, Cl and I atoms to metals, r²SCAN+rVV10 overbound by a mean 12% (28% in the four with a halogen), where RPBE erred by 5%. RPBE has no dispersion term, so can put a state that dispersion binds, as it does a large adsorbed molecule, far too high. The methods' agreement is therefore also counted without it."], "members": [{"member": "0", "note": "Its own record lists a doubt.", "r²SCAN+rVV10": 5.08, "rev-vdW-DF2": 4.65, "RPBE": 3.18}, {"member": "1", "note": "Its own record lists a doubt. r²SCAN+rVV10 chose that product, and in rev-vdW-DF2 and RPBE the path's end is lower.", "r²SCAN+rVV10": 5.29, "rev-vdW-DF2": 4.57, "RPBE": 2.85}], "agreement": {"margin": 0.03, "all methods but RPBE": {"on_each_member's_sign": {"agree": 2, "disagree": 0}, "on_each_pair's_order": {"agree": 0, "disagree": 1}}, "all methods": {"on_each_member's_sign": {"agree": 2, "disagree": 0}, "on_each_pair's_order": {"agree": 0, "disagree": 1}}, "rev-vdW-DF2 against r²SCAN+rVV10": {"on_each_member's_sign": {"agree": 2, "disagree": 0}, "on_each_pair's_order": {"agree": 0, "disagree": 1}, "mean_difference": -0.575, "mean_absolute_difference_as_percent_of_the_mean_size": 11.1, "mean_absolute_difference_in_changes_between_members_as_percent_of_their_mean_size": 138.1}, "RPBE against r²SCAN+rVV10": {"on_each_member's_sign": {"agree": 2, "disagree": 0}, "on_each_pair's_order": {"agree": 0, "disagree": 1}, "mean_difference": -2.17, "mean_absolute_difference_as_percent_of_the_mean_size": 41.9, "mean_absolute_difference_in_changes_between_members_as_percent_of_their_mean_size": 257.1}}}, {"quantity": "the reaction energy, to the product in the gas, in eV", "methods_and_checks": ["Plane-wave PAW DFT on slabs in the DFT code, with no zero-point terms. A learned potential proposed the structures, r²SCAN+rVV10 converged them, and any other method is a single point on those. This sort of step hasn't been checked against measurements. In a related check of 14 measured bonds of H, O, Cl and I atoms to metals, r²SCAN+rVV10 overbound by a mean 12% (28% in the four with a halogen), where RPBE erred by 5%. RPBE has no dispersion term, so can put a state that dispersion binds, as it does a large adsorbed molecule, far too high. The methods' agreement is therefore also counted without it."], "members": [{"member": "0", "note": "Its own record lists a doubt.", "r²SCAN+rVV10": 4.99, "rev-vdW-DF2": 4.45, "RPBE": 2.79}, {"member": "1", "note": "Its own record lists a doubt. It counts from a form of the surface 0.28 eV below the prepared one.", "r²SCAN+rVV10": 5.79, "rev-vdW-DF2": 5.18, "RPBE": 3.54}], "agreement": {"margin": 0.03, "all methods but RPBE": {"on_each_member's_sign": {"agree": 2, "disagree": 0}, "on_each_pair's_order": {"agree": 1, "disagree": 0}}, "all methods": {"on_each_member's_sign": {"agree": 2, "disagree": 0}, "on_each_pair's_order": {"agree": 1, "disagree": 0}}, "rev-vdW-DF2 against r²SCAN+rVV10": {"on_each_member's_sign": {"agree": 2, "disagree": 0}, "on_each_pair's_order": {"agree": 1, "disagree": 0}, "mean_difference": -0.575, "mean_absolute_difference_as_percent_of_the_mean_size": 10.7, "mean_absolute_difference_in_changes_between_members_as_percent_of_their_mean_size": 8.8}, "RPBE against r²SCAN+rVV10": {"on_each_member's_sign": {"agree": 2, "disagree": 0}, "on_each_pair's_order": {"agree": 1, "disagree": 0}, "mean_difference": -2.23, "mean_absolute_difference_as_percent_of_the_mean_size": 41.3, "mean_absolute_difference_in_changes_between_members_as_percent_of_their_mean_size": 6.2}}}]}